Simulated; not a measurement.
{"series": "AlN with n B on cation sites, in a cell of 48 formula units, with the dopants filling adjacent basal planes in turn, stress-free", "what_changes": "the number n", "about": "These values are gathered from the members' own records, and the series may have further members that aren't given here. A pair of members is compared in the methods that have both. The methods disagree on it if two put it in opposite orders, each by more than any stated margin, and it's otherwise too close to tell if one is within that margin. Signs are counted likewise. A percentage is null where the mean size is within the margin. Agreement between methods doesn't show that they're right.", "quantities": [{"quantity": "the rock salt phase's energy over the wurtzite phase's, in meV per formula unit", "methods_and_checks": ["DFT, from structures that the learned potential PET-MAD proposed. Each semilocal functional has its own relaxations, and any other method is a single point on those of r²SCAN+rVV10. Rock salt's cations are always quasi-random. The nearest checks against measurements follow, for r²SCAN+rVV10. The dopant's share past which rock salt is lower than wurtzite, against where it first appears in films: 33% off on 4 values (mark 25%). This missed our marks. It's 49% against 35 to 40% in AlScN, 37% against 58% in ZnMgO, and 19% against 30% in AlCrN."], "members": [{"member": "n = 0 (Al48N48)", "r²SCAN+rVV10": 300.9, "r²SCAN": 342.2, "PBEsol": 208.7, "LDA": 194.0, "HSE06": 290.4, "RPA@r²SCAN": 313.4}, {"member": "n = 4 (Al44B4N48)", "r²SCAN+rVV10": 373.1, "r²SCAN": 407.0, "PBEsol": 291.4, "LDA": 283.6, "HSE06": 366.0}, {"member": "n = 8 (Al40B8N48)", "r²SCAN+rVV10": 406.4, "r²SCAN": 438.0, "PBEsol": 326.7, "LDA": 319.9, "HSE06": 402.0}, {"member": "n = 12 (Al36B12N48)", "note": "No value, as the rock salt phase distorted past our own limit of 0.40 Å rms."}], "agreement": {"margin": 2.0, "all methods": {"on_each_member's_sign": {"agree": 3, "disagree": 0}, "on_each_pair's_order": {"agree": 3, "disagree": 0}}, "r²SCAN against r²SCAN+rVV10": {"on_each_member's_sign": {"agree": 3, "disagree": 0}, "on_each_pair's_order": {"agree": 3, "disagree": 0}, "mean_difference": 35.6, "mean_absolute_difference_as_percent_of_the_mean_size": 9.9, "mean_absolute_difference_in_changes_between_members_as_percent_of_their_mean_size": 9.2}, "PBEsol against r²SCAN+rVV10": {"on_each_member's_sign": {"agree": 3, "disagree": 0}, "on_each_pair's_order": {"agree": 3, "disagree": 0}, "mean_difference": -84.5, "mean_absolute_difference_as_percent_of_the_mean_size": 23.5, "mean_absolute_difference_in_changes_between_members_as_percent_of_their_mean_size": 11.8}, "LDA against r²SCAN+rVV10": {"on_each_member's_sign": {"agree": 3, "disagree": 0}, "on_each_pair's_order": {"agree": 3, "disagree": 0}, "mean_difference": -94.3, "mean_absolute_difference_as_percent_of_the_mean_size": 26.2, "mean_absolute_difference_in_changes_between_members_as_percent_of_their_mean_size": 19.3}, "HSE06 against r²SCAN+rVV10": {"on_each_member's_sign": {"agree": 3, "disagree": 0}, "on_each_pair's_order": {"agree": 3, "disagree": 0}, "mean_difference": -7.33, "mean_absolute_difference_as_percent_of_the_mean_size": 2.0, "mean_absolute_difference_in_changes_between_members_as_percent_of_their_mean_size": 5.8}}}, {"quantity": "the wurtzite phase's gap, in eV", "methods_and_checks": ["DFT, from structures that the learned potential PET-MAD proposed. Each semilocal functional has its own relaxations, and any other method is a single point on those of r²SCAN+rVV10. The gap counts a defect's level. The nearest checks against measurements follow. The HSE06 gap, against AlScN, AlBN, AlYN and ZnMgO films: 12% off on 13 values (mark 10%); the changes are 39% off; 7 of 8 go the right way. This missed our marks."], "members": [{"member": "n = 0 (Al48N48)", "r²SCAN+rVV10": 4.89, "r²SCAN": 4.9, "PBEsol": 4.11, "LDA": 4.42, "HSE06": 5.63, "G₀W₀@r²SCAN": 6.42}, {"member": "n = 4 (Al44B4N48)", "r²SCAN+rVV10": 4.23, "r²SCAN": 4.22, "PBEsol": 3.55, "LDA": 3.71, "HSE06": 4.97}, {"member": "n = 8 (Al40B8N48)", "r²SCAN+rVV10": 3.88, "r²SCAN": 3.87, "PBEsol": 3.27, "LDA": 3.29, "HSE06": 4.64}, {"member": "n = 12 (Al36B12N48)", "r²SCAN+rVV10": 3.91, "r²SCAN": 3.92, "PBEsol": 3.27, "LDA": 3.26, "HSE06": 4.74}], "agreement": {"margin": 0.03, "all methods": {"on_each_member's_sign": {"agree": 4, "disagree": 0}, "on_each_pair's_order": {"agree": 5, "disagree": 0, "too_close_to_tell": 1}}, "r²SCAN against r²SCAN+rVV10": {"on_each_member's_sign": {"agree": 4, "disagree": 0}, "on_each_pair's_order": {"agree": 5, "disagree": 0, "too_close_to_tell": 1}, "mean_difference": 0.0, "mean_absolute_difference_as_percent_of_the_mean_size": 0.2, "mean_absolute_difference_in_changes_between_members_as_percent_of_their_mean_size": 2.4}, "PBEsol against r²SCAN+rVV10": {"on_each_member's_sign": {"agree": 4, "disagree": 0}, "on_each_pair's_order": {"agree": 5, "disagree": 0, "too_close_to_tell": 1}, "mean_difference": -0.677, "mean_absolute_difference_as_percent_of_the_mean_size": 16.0, "mean_absolute_difference_in_changes_between_members_as_percent_of_their_mean_size": 16.4}, "LDA against r²SCAN+rVV10": {"on_each_member's_sign": {"agree": 4, "disagree": 0}, "on_each_pair's_order": {"agree": 5, "disagree": 0, "too_close_to_tell": 1}, "mean_difference": -0.558, "mean_absolute_difference_as_percent_of_the_mean_size": 13.2, "mean_absolute_difference_in_changes_between_members_as_percent_of_their_mean_size": 18.2}, "HSE06 against r²SCAN+rVV10": {"on_each_member's_sign": {"agree": 4, "disagree": 0}, "on_each_pair's_order": {"agree": 5, "disagree": 0, "too_close_to_tell": 1}, "mean_difference": 0.767, "mean_absolute_difference_as_percent_of_the_mean_size": 18.2, "mean_absolute_difference_in_changes_between_members_as_percent_of_their_mean_size": 8.7}}}, {"quantity": "the barrier to uniform reversal by the layered hexagonal structure, in meV per formula unit", "methods_and_checks": ["DFT, from structures that the learned potential PET-MAD proposed. Each semilocal functional has its own relaxations, and any other method is a single point on those of r²SCAN+rVV10. A barrier is its top over the starting state, so it leaves out the larger climb from any lower structure on the way. Barriers have no measured values. The nearest checks against measurements follow, for r²SCAN+rVV10. The steepest slope of a uniform reversal's energy against its polarisation, in stress-free cells, against alloy films' coercive fields: 4.0 times as large on 9 values (mark 50%). This missed our marks. In clamped AlScN it's 6 times. Films switch by nuclei and moving walls. That slope's relative changes, against those of coercive fields: the changes are 39% off; 12 of 14 go the right way. This met our marks."], "members": [{"member": "n = 0 (Al48N48)", "r²SCAN+rVV10": 226.2, "r²SCAN": 234.8, "PBEsol": 194.5, "LDA": 194.1, "HSE06": 223.6, "RPA@r²SCAN": 243.0}, {"member": "n = 4 (Al44B4N48)", "r²SCAN+rVV10": 289.1, "r²SCAN": 296.5, "PBEsol": 255.3, "LDA": 256.8, "HSE06": 287.1}, {"member": "n = 8 (Al40B8N48)", "r²SCAN+rVV10": 372.8, "r²SCAN": 375.5, "PBEsol": 331.7, "LDA": 336.9, "HSE06": 366.2}, {"member": "n = 12 (Al36B12N48)", "r²SCAN+rVV10": 558.5, "r²SCAN": 565.5, "PBEsol": 503.7, "LDA": 509.1, "HSE06": 561.9}], "agreement": {"margin": 2.0, "all methods": {"on_each_member's_sign": {"agree": 4, "disagree": 0}, "on_each_pair's_order": {"agree": 6, "disagree": 0}}, "r²SCAN against r²SCAN+rVV10": {"on_each_member's_sign": {"agree": 4, "disagree": 0}, "on_each_pair's_order": {"agree": 6, "disagree": 0}, "mean_difference": 6.42, "mean_absolute_difference_as_percent_of_the_mean_size": 1.8, "mean_absolute_difference_in_changes_between_members_as_percent_of_their_mean_size": 1.7}, "PBEsol against r²SCAN+rVV10": {"on_each_member's_sign": {"agree": 4, "disagree": 0}, "on_each_pair's_order": {"agree": 6, "disagree": 0}, "mean_difference": -40.4, "mean_absolute_difference_as_percent_of_the_mean_size": 11.2, "mean_absolute_difference_in_changes_between_members_as_percent_of_their_mean_size": 7.1}, "LDA against r²SCAN+rVV10": {"on_each_member's_sign": {"agree": 4, "disagree": 0}, "on_each_pair's_order": {"agree": 6, "disagree": 0}, "mean_difference": -37.4, "mean_absolute_difference_as_percent_of_the_mean_size": 10.3, "mean_absolute_difference_in_changes_between_members_as_percent_of_their_mean_size": 5.1}, "HSE06 against r²SCAN+rVV10": {"on_each_member's_sign": {"agree": 4, "disagree": 0}, "on_each_pair's_order": {"agree": 6, "disagree": 0}, "mean_difference": -1.95, "mean_absolute_difference_as_percent_of_the_mean_size": 1.0, "mean_absolute_difference_in_changes_between_members_as_percent_of_their_mean_size": 2.8}}}, {"quantity": "the barrier on the lowest free path found, in meV per formula unit", "methods_and_checks": ["DFT, from structures that the learned potential PET-MAD proposed. Each semilocal functional has its own relaxations, and any other method is a single point on those of r²SCAN+rVV10. A barrier is its top over the starting state, so it leaves out the larger climb from any lower structure on the way. On a free path the rows of atoms needn't reverse in step, so its barrier depends on the cell's size. The main method is r²SCAN+rVV10. The other methods have only the saddle that is highest in the main one. Barriers have no measured values. The nearest checks against measurements follow, for r²SCAN+rVV10. The steepest slope of a uniform reversal's energy against its polarisation, in stress-free cells, against alloy films' coercive fields: 4.0 times as large on 9 values (mark 50%). This missed our marks. In clamped AlScN it's 6 times. Films switch by nuclei and moving walls. That slope's relative changes, against those of coercive fields: the changes are 39% off; 12 of 14 go the right way. This met our marks."], "members": [{"member": "n = 0 (Al48N48)", "r²SCAN+rVV10": 95.0, "r²SCAN": 91.4, "PBEsol": 92.5, "LDA": 96.0, "HSE06": 92.0}, {"member": "n = 4 (Al44B4N48)", "r²SCAN+rVV10": 88.1, "r²SCAN": 82.7, "PBEsol": 88.7, "LDA": 93.5, "HSE06": 84.0}, {"member": "n = 8 (Al40B8N48)", "note": "Its own record lists a doubt. In PBEsol no saddle was found near the free path's top, so it has no value there.", "r²SCAN+rVV10": 79.2, "r²SCAN": 76.0, "LDA": 82.3, "HSE06": 78.2}, {"member": "n = 12 (Al36B12N48)", "r²SCAN+rVV10": 62.0, "r²SCAN": 57.3, "PBEsol": 63.5, "LDA": 67.8, "HSE06": 59.2}], "agreement": {"margin": 2.0, "all methods": {"on_each_member's_sign": {"agree": 4, "disagree": 0}, "on_each_pair's_order": {"agree": 6, "disagree": 0}}, "r²SCAN against r²SCAN+rVV10": {"on_each_member's_sign": {"agree": 4, "disagree": 0}, "on_each_pair's_order": {"agree": 6, "disagree": 0}, "mean_difference": -4.22, "mean_absolute_difference_as_percent_of_the_mean_size": 5.2, "mean_absolute_difference_in_changes_between_members_as_percent_of_their_mean_size": 7.1}, "LDA against r²SCAN+rVV10": {"on_each_member's_sign": {"agree": 4, "disagree": 0}, "on_each_pair's_order": {"agree": 6, "disagree": 0}, "mean_difference": 3.82, "mean_absolute_difference_as_percent_of_the_mean_size": 4.7, "mean_absolute_difference_in_changes_between_members_as_percent_of_their_mean_size": 15.5}, "HSE06 against r²SCAN+rVV10": {"on_each_member's_sign": {"agree": 4, "disagree": 0}, "on_each_pair's_order": {"agree": 6, "disagree": 0}, "mean_difference": -2.72, "mean_absolute_difference_as_percent_of_the_mean_size": 3.4, "mean_absolute_difference_in_changes_between_members_as_percent_of_their_mean_size": 8.8}, "PBEsol against r²SCAN+rVV10": {"on_each_member's_sign": {"agree": 3, "disagree": 0}, "on_each_pair's_order": {"agree": 3, "disagree": 0}, "mean_difference": -0.133, "mean_absolute_difference_as_percent_of_the_mean_size": 1.9, "mean_absolute_difference_in_changes_between_members_as_percent_of_their_mean_size": 12.1}}}, {"quantity": "the polarisation that reverses by the layered hexagonal structure, in μC/cm²", "methods_and_checks": ["DFT, from structures that the learned potential PET-MAD proposed. Each semilocal functional has its own relaxations, and any other method is a single point on those of r²SCAN+rVV10. The nearest checks against measurements follow, for r²SCAN+rVV10. The polarisation, against the remanent one of AlScN, AlBN, AlYN, AlGdN, GaScN and ZnMgO films: 7% off on 15 values (mark 10%); the changes are 37% off; 6 of 6 go the right way. This met our marks."], "members": [{"member": "n = 0 (Al48N48)", "r²SCAN+rVV10": 135.0, "r²SCAN": 134.7, "PBEsol": 133.8, "LDA": 136.0}, {"member": "n = 4 (Al44B4N48)", "r²SCAN+rVV10": 139.6, "r²SCAN": 139.4, "PBEsol": 138.5, "LDA": 140.8}, {"member": "n = 8 (Al40B8N48)", "r²SCAN+rVV10": 145.2, "r²SCAN": 144.9, "PBEsol": 144.2, "LDA": 146.5}, {"member": "n = 12 (Al36B12N48)", "r²SCAN+rVV10": 147.9, "r²SCAN": 147.4, "PBEsol": 146.9, "LDA": 149.5}], "agreement": {"margin": 0.3, "all methods": {"on_each_member's_sign": {"agree": 4, "disagree": 0}, "on_each_pair's_order": {"agree": 6, "disagree": 0}}, "r²SCAN against r²SCAN+rVV10": {"on_each_member's_sign": {"agree": 4, "disagree": 0}, "on_each_pair's_order": {"agree": 6, "disagree": 0}, "mean_difference": -0.325, "mean_absolute_difference_as_percent_of_the_mean_size": 0.2, "mean_absolute_difference_in_changes_between_members_as_percent_of_their_mean_size": 2.0}, "PBEsol against r²SCAN+rVV10": {"on_each_member's_sign": {"agree": 4, "disagree": 0}, "on_each_pair's_order": {"agree": 6, "disagree": 0}, "mean_difference": -1.07, "mean_absolute_difference_as_percent_of_the_mean_size": 0.8, "mean_absolute_difference_in_changes_between_members_as_percent_of_their_mean_size": 1.6}, "LDA against r²SCAN+rVV10": {"on_each_member's_sign": {"agree": 4, "disagree": 0}, "on_each_pair's_order": {"agree": 6, "disagree": 0}, "mean_difference": 1.28, "mean_absolute_difference_as_percent_of_the_mean_size": 0.9, "mean_absolute_difference_in_changes_between_members_as_percent_of_their_mean_size": 4.3}}}]}